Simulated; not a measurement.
{"formula": "Sr6CrN5", "space_group": "P6_3/mcm", "property": "band gap", "method": {"name": "HSE06, without phonons or spin–orbit coupling", "program": "dft", "known_error": "In our tests on 44 magnetic insulators of 3d metals, HSE06 missed the measured gap, mostly an edge of absorption, by 0.7 eV on average, and was usually too wide."}, "notes": ["Whether the gap is direct is judged in the zone of the magnetic cell, which is twice as large as the crystal's primitive cell and folds its bands.", "HSE06 can open a false gap in a magnetic chalcogenide, pnictide or intermetallic compound of V, Cr, Fe, Co or Ni that is really a metal, or make a real gap far too wide: in one of our tests three times the measured one.", "The remaining notes are on the crystal's structure and ground state.", "r²SCAN can choose the wrong magnetic order, or give one to a crystal that really has none."], "caution": "The crystal's structure or ground state is in some doubt; see the notes after the results.", "structure": {"cell": {"a": 6.619, "c": 13.132}, "sites": [["Sr", "12k", 0.3957, 0, 0.1198], ["Cr", "2a", 0, 0, 0.25], ["N", "4d", "1/3", "2/3", 0], ["N", "6g", 0.7293, 0, 0.25]], "relaxed_in": "r²SCAN", "starting_structure": "a guess, made by putting other elements into a known structure and scaling its cell"}, "values": {"band_gap_eV": 1.43, "gap_type": "direct", "least_direct_gap_eV": 1.43, "sizes_of_the_largest_moments_within_atomic_spheres_μB": {"Cr": 0.91}}, "ground_state": {"method": "r²SCAN", "program": "dft", "energy_above_hull_meV_per_atom": 92, "band_gap_eV": 0.47, "magnetic_order": "antiferromagnetic"}, "notes_on_the_results": {"notes": ["The remaining notes are on the crystal's structure and ground state.", "In its magnetic order, a distortion strains the crystal by up to 0.6% and shifts atoms by up to 0.09 Å, which is averaged out in the structure that is given."]}, "run_times": {"this_property": ["HSE06 single point with band energies (48 atoms, 8 k-points, bands at 6 k-points, spin-polarised): 3.1 min on 32 vCPUs (Intel Xeon)."]}}